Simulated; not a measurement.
{"fragment": "PF2", "formula": "PF2", "face": "RhAl(110)", "about": "Part of a network of reactions for the thermal atomic layer deposition of RhAl on itself. The slab was cut from the crystal at rev-vdW-DF2's lattice (a = 2.990 Å), and is 6.4 Å thick, with its lowest 50% of atoms held and Al and Rh outermost. In rev-vdW-DF2 it had the lowest surface energy of 8 endings of 5 low-index faces that aren't polar, each in its smallest cell, at chemical potentials midway between those of the film's equilibria with its two neighbouring solids. In rev-vdW-DF2's tests of this slab with Cl, CO and an adatom, a finer k-mesh than the energies' moved an energy of adsorption by up to 0.04 eV (2.3%), a wider cell (where the site was the same) by 0.009 eV (0.5%), and more held layers by 0.06 eV (3.7%), where the percentages are of those energies' mean size.", "method": "Plane-wave PAW DFT. rev-vdW-DF2 made the structures and vibrations, from starts that learned potentials proposed, and r²SCAN+rVV10, optB88-vdW and RPBE are single points on those structures. optB88-vdW is close kin to rev-vdW-DF2, so their agreement shows little, and RPBE has no dispersion, so it binds large fragments too weakly. A star marks what is adsorbed. Each fragment is alone in its cell on a clean face, where a film that grows is crowded and rough. Energies are electronic, with no zero-point energy unless they say so. The slab is Al32Rh32, with its lowest 32 atoms held, in a cell of 1.01 nm² by 22.5 Å, with a dipole correction. Its k-mesh is 2×2 shifted for structures and 3×3 for energies, which are extrapolated from a Gaussian smearing of 0.2 eV. Each energy had a search for lower electronic states. rev-vdW-DF2's also tested for a magnet, and the other methods have spin only where it found one. Free molecules and solids were relaxed in rev-vdW-DF2 too, in cells and meshes of their own, and each method has one cutoff for them and the slab. Atoms count as bonded within 1.22 times the sum of their covalent radii plus 0.1 Å, and hollows of different stacking aren't told apart. Wavenumbers are with the slab held still, so by the reduced mass the stretch of a bond to one of its atoms is too low, by up to about half where that atom is much the lighter.", "search": "The learned potential PET-MAD relaxed 112 starts, which were made by docking it at random sites. It then tried 64 changes to the lowest. Another learned potential relaxed 144 more starts. DFT relaxed 3 of the proposed structures.", "known_errors": ["Against 9 binding energies of H, O and small molecules on Ru, Rh and Ir, derived from measurements, the mean absolute error was 0.33 eV (29% of the mean size) in rev-vdW-DF2, 0.49 (43%) in r²SCAN+rVV10, 0.33 (29%) in optB88-vdW and 0.29 (25%) in RPBE. In rev-vdW-DF2, all of them were too strong. RPBE's error is mostly that of NH₃ and two alkanes, which it binds too weakly or not at all. In rev-vdW-DF2, 7 differences between them of over 0.2 eV (0.61 on average) were 25% off, and 100% had the right sign. So rev-vdW-DF2 missed our pass mark (0.2 eV and 25%, with differences under 50% off and 85% right in sign). Trends between faces are barely tested. No measured case had a halogen, a precursor or a large ligand, or was on Mo or a compound.", "A random 75 early fragments were searched again, about three times as hard and from another seed. In rev-vdW-DF2 that found a state over 0.1 eV lower (3% of a mean formation energy) in 6 of them, by at most 0.8 eV. The larger ones among them had had about 50 to 65 starts on PET-MAD, where later ones have 112."], "first_starts_that_became_something_else_on_PET-MAD": {"2 F* + P*": 8, "PF* + F*": 4}, "formation_energy_eV": {"reaction": "2 HF(g) + PH3(g) → PF2* + 2.5 H2(g)", "rev-vdW-DF2": -2.51, "r²SCAN+rVV10": -2.78, "optB88-vdW": -2.51, "RPBE": -1.74, "range": "1.04 eV, 44% of their mean size (0.27 eV without RPBE)", "signs": "agree"}, "in_rev-vdW-DF2": {"bonded": "P to 2 Al and 2 Rh", "bonds_to_the_slab_Å": {"P2–Rh(s)": [2.25, 2.25], "P2–Al(s)": [2.88, 2.88]}, "own_bonds_Å": {"F1–P2": 1.61, "P2–F3": 1.61}, "bader_charge_e": -0.14, "bader_charges_e": {"F1": -0.8, "P2": 1.46, "F3": -0.8}, "work_function_eV": {"clean": 5.05, "with_it": 5.29}, "d_band_centre_of_the_bonded_atoms_when_clean_eV": -1.61, "largest_move_of_a_slab_atom_Å": 0.17, "wavenumbers_cm-1": "62 116 122 190 223 307 399 750 779", "poses_and_their_eV_above_it_on_the_structures_mesh": [["P to 2 Al and 2 Rh", 0.0], ["P to 1 Al and 1 Rh", 0.79]], "structure_Å": "F1 0.00 0.00 2.79; P2 -0.96 0.68 1.70; F3 -1.93 1.36 2.79; Al(s) -2.80 1.98 -0.10; Al(s) 0.88 -0.62 -0.10; Rh(s) -0.14 1.84 -0.04; Rh(s) -1.78 -0.48 -0.04"}, "run_times": ["a search for a fragment's poses with the learned potential PET-MAD (67 atoms): 363 s on 16 vCPUs (Intel Xeon).", "relaxations with a learned potential, and not DFT (67 atoms): 17 s on one shared H100.", "rev-vdW-DF2 relaxation of a slab, 4 runs (64 to 67 atoms): 21 to 188 s each on 16 vCPUs (AMD EPYC, Intel Xeon).", "rev-vdW-DF2 single point on a slab, with a search for lower electronic states, 3 runs (64 to 67 atoms): 12 to 139 s each on 16 vCPUs (AMD EPYC).", "r²SCAN+rVV10 single point on a slab, with a search for lower electronic states, 2 runs (64 to 67 atoms): 55 to 515 s each on 16 vCPUs (AMD EPYC, Intel Xeon).", "optB88-vdW single point on a slab, with a search for lower electronic states, 2 runs (64 to 67 atoms): 19 to 170 s each on 16 vCPUs (AMD EPYC, Intel Xeon).", "RPBE single point on a slab, with a search for lower electronic states, 2 runs (64 to 67 atoms): 16 to 108 s each on 16 vCPUs (AMD EPYC, Intel Xeon).", "rev-vdW-DF2 force constants of an adsorbate by finite differences in the DFT code (67 atoms): 303 s on 16 vCPUs (Intel Xeon)."]}